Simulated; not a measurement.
{"formula": "IrSb3", "space_group": "Im-3", "property": "relaxed structure and ground state", "method": {"name": "r²SCAN", "program": "VASP 6.6.1", "in_general": "The crystal is relaxed with density functional theory in VASP, a plane-wave PAW code, using r²SCAN, a meta-GGA functional, with spin. DFT starts from a learned potential's guess (PET-MAD or PET-OMat) where that lies near the starting structure, and from the starting structure too where the guess goes far. A few collinear magnetic orders are tried wherever a moment survives, and the relaxation keeps the starting symmetry unless such an order lowers it. All this is at 0 K, for perfectly ordered crystals, without zero-point energy, spin–orbit coupling, a Hubbard U or long-range dispersion forces. VASP gives the energies, forces and stresses, and our own optimiser moves the atoms and the cell, with the stress corrected for the finite cutoff."}, "structure": {"cell": {"a": 9.331}, "sites": [["Ir", "8c", 0.25, 0.25, 0.25], ["Sb", "24g", 0, 0.1534, 0.3396]], "relaxed_in": "r²SCAN", "starting_structure": "a measured one from the Crystallography Open Database", "before_relaxation": {"space_group": "Im-3", "cell": {"a": 9.249}, "sites": [["Ir", "8c", 0.25, 0.25, 0.25], ["Sb", "24g", 0, 0.157, 0.343]]}}, "values": {"volume_Å3_per_atom": 25.39, "density_g_per_cm3": 9.12, "formation_energy_eV_per_atom": -0.4, "cohesive_energy_eV_per_atom": 4.07, "band_gap_eV": 0.36, "least_direct_gap_eV": 0.36, "magnetic_order": "none"}, "measured": ["Measured at an unlisted temperature: a = 9.249 Å (Kjekshus and Pedersen, Acta Crystallographica 14, 1065, 1961; COD 2310426). The relaxed volume is 2.7% larger. In the measured cell, the relaxed fractional coordinates put every atom within 0.05 Å of its measured place."], "notes_on_the_results": {"notes": ["Relaxed IrSb₃: space group Im-3, 16 atoms in the primitive cell, 25.39 Å³ per atom, 9.12 g/cm³", "Neighbours: Ir has 6 Sb at 2.64 Å [octahedron, angles 85 to 95°]. Sb has 2 Ir at 2.64 Å and 2 Sb at 2.86 and 2.99 Å.", "Formation energy: −0.400 eV per atom, from fcc Ir (space group Fm-3m) and rhombohedral Sb (space group R-3m).", "Magnetism: no moments survive from a start with parallel spins.", "Band gap (r²SCAN): 0.36 eV, direct, at Γ."]}, "run_times": {"this_calculation": ["VASP, r²SCAN single point, 2 runs (16 atoms): 7.0 min (3×3×3 k-mesh, spin-polarised, light settings) and 12 min (4×4×4 k-mesh) on 4 vCPUs (Intel Xeon).", "The learned potential PET-OMat, finite-difference Hessian to precondition DFT's relaxation (16 atoms): 10 s on 4 vCPUs (AMD EPYC).", "VASP, r²SCAN relaxation (16 atoms, 3×3×3 k-mesh, 2 steps): 3.0 min on 16 vCPUs (Intel Xeon).", "VASP, r²SCAN single point with band energies (16 atoms, 4×4×4 k-mesh, bands at 27 k-points): 5.8 min on 16 vCPUs (AMD EPYC).", "Together these used 3.6 vCPU-hours."]}}